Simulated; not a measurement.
{"formula": "La3Y3Au4", "space_group": "Amm2", "property": "magnetic moments under pressure", "method": {"name": "r²SCAN, from cells of slightly less and more volume with the shape and atoms relaxed, at 0 K", "program": "dft", "known_error": "In our tests of r²SCAN on three strongly magnetic metals, the net moment's fall with pressure was within 12% of the measured one in two of them, but three times too small in YFe₂, and in 29 crystals whose d ln m/d ln V was 1 or more, another meta-GGA found no magnetic order in half, and typically differed by a factor of two in the rest."}, "notes": ["The values leave out spin–orbit coupling."], "caution": "Some of these results are doubtful; see the notes after them.", "structure": {"cell": {"a": 3.954, "b": 11.889, "c": 11.7}, "sites": [["La", "2a", 0, 0, 0], ["La", "4d", 0, 0.1652, 0.3475], ["Y", "2a", 0, 0, 0.6732], ["Y", "4e", 0.5, 0.2496, 0.5968], ["Au", "2b", 0.5, 0, 0.2101], ["Au", "2b", 0.5, 0, 0.4815], ["Au", "4e", 0.5, 0.1295, 0.8325]], "relaxed_in": "r²SCAN", "starting_structure": "a calculated one from the Alexandria database"}, "values": {"log_moment_slope_with_log_volume": 3.08, "hydrostatic_bulk_modulus_GPa": 65.6}, "ground_state": {"method": "r²SCAN", "program": "dft", "energy_above_hull_meV_per_atom": 43, "magnetic_order": "ferromagnetic", "kind_of_order_is_decided_in_this_method": false}, "notes_on_the_results": {"notes": ["With 2% less and more volume (steps of 0.02 in ln V), and the shape and atoms relaxed, in the same magnetic order, the pressure changes by +1.37 and −1.25 GPa, which is a bulk modulus of 65.6 GPa. Each 1% of volume changes a by 0.36%, b by 0.29% and c by 0.35%.", "The integral of the spin density's size, which is 0.14 μB per atom, changes by −6.36% when squeezed and by +5.98% when stretched, so d ln m/d ln V is 3.08. The net moment changes by +0.011 and −0.010 μB per formula unit.", "In this method a strain lowers the structure's energy, so it is mechanically unstable, and these results are for it with its symmetry kept.", "The remaining notes are on the crystal's structure and ground state.", "The magnetic order is undecided, since a rougher run with opposed spins, which are slight within the atomic spheres, ended near or below parallel spins and wasn't followed up. DFT often gives a metal weak moments that the real one lacks, so this one's may not be real."]}, "run_times": {"this_property": ["r²SCAN relaxation in a fixed cell, 8 runs (10 atoms, 324 k-points, spin-polarised): from 2.4 min to 5.7 min (both of those: 2 steps) on 16 vCPUs, summing to 30 min."]}}